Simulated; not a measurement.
{"formula": "Ca2AgScTe4", "space_group": "P2/m", "property": "Seebeck coefficient against doping and temperature", "of": {"carriers": "electrons"}, "method": {"name": "Boltzmann equation at a constant relaxation time, on HSE06's bands with spin–orbit coupling, as our own script fitted them to its levels and r²SCAN's", "program": "The DFT code and BoltzTraP2 26.3.1", "known_error": "In our tests on 16 doped crystals with gaps under 1 eV in r²SCAN, it missed 66 measured coefficients by 20 μV/K in the median, and nine in ten by under 70."}, "notes": ["BoltzTraP2 interpolated the bands from 439 k-points that symmetry leaves distinct, and misses further points near the edges by about 1 meV.", "Each mass is that of one parabolic band with as many electrons and the same conductivity or Seebeck coefficient. Those are of the electrons alone, and count the undoped crystal's own among them.", "While one sign of carrier conducts, the coefficient depends on how the relaxation time changes with energy, and not on its length. The second set of values has scattering in proportion to the density of states, which in doped crystals missed measurements by more, nearly always falling short, and sometimes had the wrong sign.", "The highest power factor is sought among the dopings of 10¹⁷ to 10²¹ per cm³ that give the coefficient the carriers' own sign, and leave the Fermi level within 0.5 eV of the gap.", "Doping only moves the Fermi level in the static crystal's bands, which is crude at 10²¹ per cm³. Phonon drag and polarons are left out, and whether the crystal can be so doped or so heated isn't calculated.", "The remaining notes are on the crystal's structure and ground state.", "r²SCAN+rVV10 puts Cu's and Ag's filled d levels too high, so such a compound's gap is typically 0.6 to 1.1 eV too narrow, and can close."], "caution": "Some of these results are doubtful; see the notes after them.", "values": {"net_doping_per_cm3": [1e+18, 1e+19, 1e+20, 1e+21], "seebeck_coefficient_microvolt_per_K": {"300 K": [-486, -291, -114, -25], "600 K": [-562, -366, -174, -50], "900 K": [-348, -405, -217, -74]}, "seebeck_coefficient_with_scattering_by_density_of_states_microvolt_per_K": {"300 K": [-431, -240, -92, 8], "600 K": [-524, -330, -146, 4], "900 K": [-261, -365, -179, -9]}, "seebeck_coefficient_by_axis_microvolt_per_K": {"best conducting": {"300 K": [-488, -293, -116, -25], "600 K": [-565, -369, -177, -51], "900 K": [-327, -408, -220, -74]}, "second": {"300 K": [-484, -289, -112, -15], "600 K": [-559, -362, -170, -29], "900 K": [-443, -399, -207, -48]}, "third": {"300 K": [-432, -235, -53, -128], "600 K": [-519, -348, -200, -195], "900 K": [329, -494, -413, -222]}}, "conductivity_over_relaxation_time_1e18_per_ohm_m_s": {"300 K": [0.062, 0.62, 5.9, 38], "600 K": [0.057, 0.57, 5.4, 37], "900 K": [0.087, 0.52, 5.0, 36]}, "conductivity_over_relaxation_time_by_axis_1e18_per_ohm_m_s": {"best conducting": {"300 K": [0.1, 1.0, 10, 70], "600 K": [0.097, 0.97, 9.4, 68], "900 K": [0.16, 0.91, 8.7, 65]}, "second": {"300 K": [0.08, 0.8, 7.5, 41], "600 K": [0.072, 0.72, 6.8, 39], "900 K": [0.097, 0.64, 6.1, 36]}, "third": {"300 K": [0.0021, 0.02, 0.11, 3.8], "600 K": [0.0013, 0.012, 0.097, 4.9], "900 K": [0.0087, 0.017, 0.16, 6.2]}}, "undoped_seebeck_coefficient_microvolt_per_K": {"600 K": -32, "900 K": -60}, "undoped_seebeck_coefficient_with_scattering_by_density_of_states_microvolt_per_K": {"600 K": 169, "900 K": 28}, "undoped_seebeck_coefficient_by_axis_microvolt_per_K": {"best conducting": {"600 K": 40, "900 K": -25}, "second": {"600 K": -314, "900 K": -235}, "third": {"600 K": 619, "900 K": 469}}, "undoped_conductivity_over_relaxation_time_1e18_per_ohm_m_s": {"600 K": 0.0032, "900 K": 0.068}, "undoped_conductivity_over_relaxation_time_by_axis_1e18_per_ohm_m_s": {"best conducting": {"600 K": 0.006, "900 K": 0.13}, "second": {"600 K": 0.003, "900 K": 0.065}, "third": {"600 K": 0.00063, "900 K": 0.013}}, "undoped_carriers_of_each_sign_per_cm3": {"600 K": 2.8e+16, "900 K": 7.1e+17}, "fermi_level_above_the_conduction_band_bottom_eV": {"300 K": [-0.08, -0.02, 0.07, 0.38], "600 K": [-0.22, -0.1, 0.05, 0.37], "900 K": [-0.35, -0.19, 0.01, 0.35]}, "conductivity_mass_in_electron_masses": {"300 K": [0.45, 0.46, 0.48, 0.74], "600 K": [0.49, 0.5, 0.52, 0.75], "900 K": [0.54, 0.54, 0.56, 0.78]}, "seebeck_mass_in_electron_masses": {"300 K": [0.94, 0.95, 0.91, 0.82], "600 K": [0.86, 0.86, 0.82, 0.84], "900 K": [0.82, 0.81, 0.8, 0.85]}, "highest_power_factor_over_relaxation_time_1e10_W_per_m_K2_s": {"300 K": 8.1, "600 K": 17, "900 K": 25}, "doping_at_that_power_factor_per_cm3": {"300 K": 6e+19, "600 K": 1e+20, "900 K": 2e+20}, "seebeck_coefficient_at_that_power_factor_microvolt_per_K": {"300 K": -152, "600 K": -168, "900 K": -165}, "gap_of_these_bands_eV": 0.77}, "structure": {"cell": {"a": 7.472, "b": 4.34, "c": 7.593, "beta": 109.66}, "sites": [["Ag", "1a", 0, 0, 0], ["Ca", "1e", 0.5, 0.5, 0], ["Ca", "1g", 0.5, 0, 0.5], ["Sc", "1f", 0, 0.5, 0.5], ["Te", "2m", 0.2332, 0, 0.7359], ["Te", "2n", 0.2293, 0.5, 0.2503]], "relaxed_in": "r²SCAN+rVV10", "starting_structure": "a calculated one from the Alexandria database"}, "ground_state": {"method": "r²SCAN+rVV10", "program": "dft", "energy_above_hull_meV_per_atom": 85, "magnetic_order": "none"}, "notes_on_the_results": {"notes": ["The bands are r²SCAN's, corrected by a fit to HSE06's own levels at 42 k-points. Near the edges the fit misses a point that is left out of it by about 2 meV, on average.", "The bands have a gap of 0.77 eV, against a gap of 0.33 eV in r²SCAN with spin–orbit coupling. HSE06 was made self-consistent on a thin k-mesh, which can widen a narrow gap by about 0.05 eV.", "Within 0.3 eV of their bottom, the conduction bands have minima at Γ (one valley).", "The undoped crystal's own electrons and holes change the coefficient by 10 μV/K or more up to 10¹⁸ per cm³ at 900 K, and the second set's often at heavier doping and lower temperature too. Those values hang on the gap, and on giving electrons and holes the same relaxation time.", "The undoped values hang on the gap, and the coefficient above all on the assumption that electrons and holes have the same relaxation time. At 600 and 900 K the two sets disagree even in its sign, so the bands alone don't settle it. At 600 K they hold only for a perfect crystal, since a real one's defects can outnumber so few carriers. At 300 K the gap is too wide for the sums to give them.", "The values without an axis are for grains of all orientations side by side. In so low a symmetry the axes are the conductivity's principal ones, which are found anew at each doping and temperature. It can conduct under 5% as well along the third as it does at best, so the coefficient there is of little use, and a few carriers of the other sign can set it."]}, "run_times": {"this_property": ["r²SCAN single point, 2 runs (8 atoms): 13 s (48 k-points) and 27 s (168 k-points) on 4 vCPUs (Intel Xeon).", "r²SCAN single point with band energies (8 atoms, 96 k-points, bands at 145 k-points): 16 s on 16 vCPUs (Intel Xeon).", "r²SCAN single point with band energies, 2 runs (8 atoms, 96 k-points): 22 s (bands at 20 k-points) and 24 s (bands at 30 k-points) on 4 vCPUs (Intel Xeon).", "r²SCAN+SOC single point with band energies, 8 runs (8 atoms, 80 k-points): from 17 s (bands at 6 k-points) to 46 s (bands at 122 k-points) on 16 vCPUs (Intel Xeon), summing to 4.1 min.", "Gaussian-process model of a hybrid's correction to the bands, 3 runs: 1 s each on 4 vCPUs (AMD EPYC), summing to 3 s.", "HSE06+SOC single point with band energies, 2 runs (8 atoms, 16 k-points, light settings): 37 s (bands at 14 k-points) and 3.1 min (bands at 18 k-points) on 16 vCPUs.", "BoltzTraP2, band interpolation and Boltzmann transport (8 atoms, 7 bands, 439 irreducible k-points): 13 s on 4 vCPUs (AMD EPYC).", "BoltzTraP2, band interpolation and search for valleys (8 atoms, 7 bands, 439 irreducible k-points): 13 s on 4 vCPUs (AMD EPYC).", "Together these used 2.3 vCPU-hours."]}}